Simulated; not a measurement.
{"formula": "Sr2Rh3IrGa4", "space_group": "P-4m2", "property": "optical response and colour of a metal", "method": {"name": "r²SCAN", "program": "dft", "known_error": "In our tests on 21 metals, its reflectance near 633 nm missed the measured one by 4 percentage points in the median, but by 19 to 28 in copper, TiN and AuAl₂, and in an earlier test by 38 in VN."}, "notes": ["The spectrum is that of independent particles, without local fields or spin–orbit coupling. The free electrons' damping isn't calculated, but taken as 0.1 eV. The transitions between bands are smeared by 0.1 eV, and their lifetimes, which would smooth peaks and dips, are left out.", "A reflectance is a flat surface's at normal incidence, and the colour is that of its mirror reflection in daylight. They and ε are means over polarisations. The film is free-standing and has that mean ε, and the sunlight is AM1.5G. The sphere is far smaller than the wavelength, and a value for a range is a mean over photon energy.", "The lowest plasmon is taken as the first energy at which ε₁ rises through zero with an ε₂ under 2, or under 5 if that zero is sharp. The strongest peak of energy loss can lie far higher. Over 8 eV ε₁ often grazes zero, so the plasmon can be many eV wide, and another zero could have counted. Its energy hasn't been tested against measurement."], "structure": {"cell": {"a": 4.36, "c": 10.003}, "sites": [["Sr", "2g", 0, 0.5, 0.2391], ["Rh", "1a", 0, 0, 0], ["Rh", "2g", 0, 0.5, 0.621], ["Ir", "1b", 0.5, 0.5, 0], ["Ga", "1c", 0.5, 0.5, 0.5], ["Ga", "1d", 0, 0, 0.5], ["Ga", "2g", 0, 0.5, 0.8779]], "relaxed_in": "r²SCAN", "starting_structure": "a calculated one from the Alexandria database"}, "values": {"unscreened_plasma_energy_of_free_electrons_eV": 3.48, "least_unscreened_plasma_energy_over_polarisations_eV": 2.28, "polarisation_of_plasmon_and_onset": "across c", "lowest_plasmon_eV": 13.09, "interband_onset_eV": null, "reflectance_percent": {"450 nm": 55, "550 nm": 59, "633 nm": 63, "650 nm": 63}, "permittivity_at_633_nm": {"ε1": -8.1, "ε2": 20}, "interband_ε2": {"0.5 eV": 68, "0.75 eV": 46, "1 eV": 33, "1.25 eV": 32, "1.5 eV": 28, "2 eV": 18, "3 eV": 9.0, "5 eV": 3.9}, "plasmonic_quality_−ε1/ε2_at_633_nm": 0.42, "colour_CIELAB": {"L*": 82, "a*": 1, "b*": 4, "C*": 4}, "sunlight_absorbed_by_an_opaque_piece_percent": 38, "daylight_through_a_10_nm_film_percent": 27, "width_of_hyperbolic_range_eV": 0.0, "absorption_of_a_small_sphere_in_water_um2_per_um3": {"400 to 700 nm": 21, "700 to 1350 nm": 4.9}, "mean_interband_ε2_from_800_to_2500_nm": 39}, "ground_state": {"method": "r²SCAN", "program": "dft", "energy_above_hull_meV_per_atom": 45, "magnetic_order": "none"}, "notes_on_the_results": {"notes": ["The free electrons' plasma energy is 3.48 eV (3.9 across c and 2.3 along c). The plasmon is given for light polarised across c, where the crystal conducts best. That polarisation's ε₁ first rises through zero at 5.45 eV, but with an ε₂ of 2.9 that is too damped to count as a plasmon. With such a loss a zero counts only if its width is under a fifth of its energy, and this one's width is 1.89 eV. The lowest zero that is sharp, or has little loss, is the plasmon at 13.09 eV.", "For light polarised across c, the ε₂ of the transitions between bands is already over 1 at 0.3 eV, the lowest energy that is looked at, so no onset is given. A clear window, in which it stays under 1 just above the plasmon, is looked for only where the plasmon lies under 5 eV.", "At 633 nm, depending on the polarisation, it reflects 61% across c and 65% along c, a contrast of 4 points.", "Between 0.5 and 5 eV, a small sphere of it in water absorbs with its most prominent peak at 4.88 eV, where its cross-section for each volume is 92 μm² per μm³ and ε is −1.4 + 4.0i for the polarisation that absorbs most. The sphere's plasmon needs ε₁ near −3.5 and a small ε₂.", "From 0.43 eV to 1.32 eV, ε₁ is negative for one polarisation and positive for another, and that is the widest of several such stretches. But to count as hyperbolic it has to be larger in size than ε₂ in both, and no such range is 0.05 eV wide. Within that stretch it comes nearest at 1.08 eV, where ε is −16 + 27i across c and 16 + 36i along c."]}, "run_times": {"this_property": ["r²SCAN single point with independent-particle optics (10 atoms, 294 k-points, 147-point k-mesh for the optics, 158 bands, k·p interpolation between the k-points): 1.8 min on 4 vCPUs (AMD EPYC)."]}}